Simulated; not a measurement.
{"formula": "CeRhAs", "space_group": "Pnma", "property": "the elastic constants, and the bulk, shear and Young's moduli", "method": {"name": "small strains, starting from the crystal as relaxed in r²SCAN", "program": "VASP 6.6.1", "run_in": "r²SCAN", "as_run": ["VASP strained the relaxed crystal, in r²SCAN."], "by_quantity": ["bulk modulus: r²SCAN, Hill's mean"], "in_general": "The cell is strained slightly along each independent direction, its atoms are relaxed, and the elastic constants are read from the stresses, in the ground state's own method and magnetic order. The moduli are Hill's means for a dense polycrystal at 0 K. They say how a perfect crystal gives at first, and nothing of when it yields or breaks. Our DFT code, VASP or ABINIT gives the forces and stresses, and our own scripts fit the constants to them. Outside our DFT code they also relax the atoms, and they correct VASP's stress for its cutoff."}, "notes": ["VASP strained the relaxed crystal, in r²SCAN."], "caution": "Some of these results are doubtful; see the notes after them.", "structure": {"cell": {"a": 7.659, "b": 4.432, "c": 7.137}, "sites": [["Ce", "4c", -0.0098, 0.25, 0.2298], ["Rh", "4c", 0.256, 0.25, 0.5561], ["As", "4c", 0.2819, 0.25, 0.9048]], "relaxed_in": "r²SCAN", "starting_structure": "a measured one from the Crystallography Open Database"}, "values": {"bulk_modulus_in_GPa": 110, "shear_modulus_in_GPa": 34, "Young's_modulus_in_GPa": 93}, "notes_on_the_results": {"notes": ["Elastic constants in GPa (atoms relaxed under strains of about 2%, x along a and y in the plane of a and b): C₁₁ = 127, C₁₂ = 55.6, C₁₃ = 87.9, C₂₂ = 171, C₂₃ = 150, C₃₃ = 219, C₄₄ = 32.8, C₅₅ = 35.1, C₆₆ = 38.5.", "A polycrystal, by Hill's mean: bulk modulus 110 GPa, shear modulus 34.0 GPa, Young's modulus 92.6 GPa, Poisson's ratio 0.36.", "A strain moves atoms by up to 0.06 Å, so a constant may depend on the strain's size."]}, "run_times": {"this_calculation": ["The learned potential PET-OMat, finite-difference Hessian to precondition DFT's relaxation, 7 runs (12 atoms): 8 to 11 s each on 4 vCPUs, summing to 72 s.", "VASP, r²SCAN relaxation in a fixed cell for the elastic constants, 7 runs (12 atoms, 832 k-points): from 36 min (2 steps) to 1.8 h (4 steps) on 32 vCPUs, summing to 9.7 h.", "VASP, r²SCAN single point for the elastic constants (12 atoms, 832 k-points): 40 min on 16 vCPUs (AMD EPYC).", "Together these used 321 vCPU-hours."]}}